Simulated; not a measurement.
{"formula": "PdN2F2", "space_group": "C2/m", "property": "electronic permittivity and Born charges", "method": {"name": "HSE06 perturbation theory, with the ions held, on the structure from r²SCAN+rVV10", "program": "dft", "known_error": "In our tests of HSE06 on 19 crystals without moments, the electronic permittivity was typically 2% from the measured one, and at worst 35% too low."}, "notes": ["The indices and the reflectance, at normal incidence, hold well below the gap and above the vibrations, and the polarisability is by Clausius and Mossotti's relation. A single permittivity is a mean over directions, and the single index and the reflectance follow from the mean electronic permittivity. The principal indices are listed lowest first, and the birefringence is their spread.", "Tensors have x along a and y in the plane of a and b, and a Born tensor is that of the atom at its site's listed position, with a row for each direction of the field.", "The structure's stability wasn't tested in HSE06."], "caution": "Some of these results are doubtful; see the notes after them.", "structure": {"cell": {"a": 7.468, "b": 3.037, "c": 6.966, "beta": 90.06}, "sites": [["Pd", "2a", 0, 0, 0], ["N", "4i", 0.0574, 0, 0.4513], ["F", "4i", 0.3711, 0, 0.1271]], "relaxed_in": "r²SCAN+rVV10", "starting_structure": "a calculated one from the Alexandria database"}, "values": {"electronic_permittivity": 2.33, "refractive_index": 1.53, "principal_refractive_indices": [1.413, 1.513, 1.646], "birefringence": 0.233, "reflectance_below_the_gap": 0.044, "electronic_polarisability_Å3_per_formula_unit": 5.8, "electronic_permittivity_tensor": [[2.18, 0, -0.14], [0, 2.71, 0], [-0.14, 0, 2.1]], "born_charges_e": [{"site": "Pd", "mean": 2.0, "tensor": [[1.39, 0, -0.36], [0, 3.58, 0], [-0.29, 0, 1.04]]}, {"site": "N", "mean": 0.0, "tensor": [[0, 0, 0], [0, 0.01, 0], [0, 0, -0.02]]}, {"site": "F", "mean": -1.0, "tensor": [[-0.69, 0, 0.18], [0, -1.8, 0], [0.14, 0, -0.5]]}]}, "ground_state": {"method": "r²SCAN+rVV10", "program": "dft", "energy_above_hull_meV_per_atom": 128, "magnetic_order": "none"}, "notes_on_the_results": {"notes": ["Where the gap without exact exchange is narrow or closed, as it is here, HSE06's electronic permittivity can be far off.", "The remaining notes are on the crystal's structure and ground state.", "The crystal's relaxation began in space group P-1 with 5 atoms in the primitive cell, and ended within 0.03 Å of the higher symmetry of space group C2/m.", "In our tests on compounds of Rh, Ir, Pd, Pt or Au with oxygen or a halogen, so narrow a gap in r²SCAN+rVV10 was typically 45 to 65% narrower than HSE06's, which may itself be too wide."]}, "run_times": {"this_property": ["HSE06 single point (5 atoms, 112 k-points): 8 s on 16 vCPUs (Intel Xeon).", "HSE06 DFPT permittivity and Born charges with their ground state (5 atoms, 112 k-points): 2.8 min on 16 vCPUs (Intel Xeon).", "Together these used 46 vCPU-minutes."]}}